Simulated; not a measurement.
{"film": "phosphosilicate glass with one P to eight Si", "guest": "Ti", "charge": "+1", "method": "Plane-wave PAW DFT in our DFT code, at Γ, in fixed periodic cells with one added atom of the guest. Many starts were proposed by a learned potential, and r²SCAN found every structure here, with a cutoff of 330 eV, coarse grids and a held total spin. Energies are single points at those structures, with a free spin and the program's search for lower electronic states, in r²SCAN, r²SCAN+rVV10 and PBEsol at 570 eV, and in HSE06 and DD-PBE0 at 510 eV. (The cutoffs are smooth, and the program's warnings quote their upper ends, 10% higher.) Another method may prefer another site, spin or path than r²SCAN's. DD-PBE0 is PBE0 with 1/ε∞ of exact exchange, here 0.46. A full shell with a wide gap was tested for a magnetic state only in r²SCAN. There is no spin–orbit coupling, and no thermal or zero-point term. A cell's highest filled and lowest empty Kohn–Sham levels are given where they lie at the guest, shifted for its images, which can put them outside the gap.", "cells": "The film is modelled by 5 periodic cells, with no surface, which were chosen from 12 for a low energy and a wide gap. Each was built from chosen groups, with no dangling bond, by Wooten, Winer and Weaire's bond switching on our own rough springs, at a chosen 2.2 g/cm³, so its chemistry is assumed, and a deposited film has more defects. The learned potential PET-MAD-S 1.6 then relaxed each, with or without a brief anneal, and kept whichever of 50 or more local disturbances lowered it, and r²SCAN+rVV10 relaxed it to zero stress. This record uses 3 of them.", "check_against_measurements": "r²SCAN's barrier of Cu⁺ is twice a tracer's 0.5 eV in a CVD glass with 4% P (Gupta et al., Appl. Phys. Lett., 1992), whose prefactor is too low for a hop in the bulk. In the method's main check, which it missed, singly charged ions' barriers in SiO₂ and As₂Se₃ were about a quarter too low.", "known_errors": "Cells' barriers scatter by a median 21% of their mean. A missed chain leaves a barrier too high, and a missed site too low. Searched twice as hard from another seed, 11 barriers under 2.8 eV moved by a mean of 7% (37% at worst). Higher ones are usually too high: 11 moved by a mean of 12% (39% at worst), mostly downwards. The RPA, at r²SCAN's structures, differed from 113 full shells' barriers by a mean of 4%, and VASP's r²SCAN from 14 barriers by 1%. In cells four times as large, 9 barriers at charge +1 moved by a mean of 1.4%, and 3 other saddles weren't found again. Real films have rarer and deeper traps, and other defects, than a few small cells do.", "film_alone": {"atoms_in_a_cell": {"Si": 32, "P": 4, "O": 74}, "density_g_per_cm3": 2.31, "r²SCAN_permittivity_at_Γ_as_a_median_of_three_cells": {"static": 4.0, "optical": 2.19}, "gap_at_Γ_eV": {"r²SCAN": 6.0, "r²SCAN+rVV10": 5.88, "PBEsol": 5.3, "HSE06": 7.1, "DD-PBE0": 10.04}}, "definitions": "A cell's barrier is the highest top on the lowest chain of hops found that takes the guest from its lowest site to a site at least 10 Å away, and counts from the lowest site. The search, in r²SCAN, pulled the guest from the low sites in many directions, ran elastic bands between some of them, converged the saddles that mattered, and relaxed to both sides of each. The other methods were run only at the first site and r²SCAN's one or two highest tops, so they can miss their own highest. It's that atom's own barrier, with no field and no other defect. The charge is the whole cell's, and the barrier has no correction for its images. The film's strain energy is that of its atoms as they stand, with the guest taken away, over the untouched film. Its lasting change compares the last site with the first, each emptied and relaxed. Two of the film's atoms count as bonded up to 0.33 Å over their covalent radii's sum, unless both are Si, Ge, B or P and they share two or more N, O or C neighbours. A bond is listed as broken or made only if their distance also changes by over 0.5 Å, and a metal's contacts with metals, Si or Ge aren't listed.", "this_charge's_mean_energy_over_the_stablest_at_mid-gap_eV": {"r²SCAN": 0.2, "HSE06": 0.0}, "mean_barrier_eV": {"r²SCAN": 2.49, "r²SCAN+rVV10": 2.49, "PBEsol": 2.32, "HSE06": 2.6, "DD-PBE0": 2.87}, "methods_spread_percent_of_r²SCAN's": 22, "methods_agree_on_the_cells'_order": true, "rates": {"about": "log₁₀ of the rate a second of such a move, from each method's mean barrier, with an assumed prefactor of 10¹³ a second, no field, and the film and the charge unchanged. An error of 0.2 eV is 1.5 powers of ten at 400 °C.", "100 °C": {"r²SCAN": -20.6, "r²SCAN+rVV10": -20.6, "PBEsol": -18.3, "HSE06": -22.1, "DD-PBE0": -25.8, "r²SCAN's_slowest_and_fastest_cells": [-25.2, -12.5]}, "400 °C": {"r²SCAN": -5.6, "r²SCAN+rVV10": -5.6, "PBEsol": -4.4, "HSE06": -6.5, "DD-PBE0": -8.5, "r²SCAN's_slowest_and_fastest_cells": [-8.2, -1.1]}}, "by_cell": {"cell 1": {"search": "11 paths that a learned potential proposed, 549 pulls (65 of them drawing together atoms of the film that had lost a bond) and 12 bands met 293 sites and 61 converged saddles, in 23,291 force calls, of which the last 7,212 gained little or nothing.", "barrier_eV": {"r²SCAN": 2.83, "r²SCAN+rVV10": 2.87, "PBEsol": 2.68, "HSE06": 2.86, "DD-PBE0": 3.31}, "r²SCAN": {"lowest_site": {"film's_bonds_changed": {"broken": {"Si–O": 1, "P–O": 2}, "made": {"Si–O": 1, "P–O": 1}}, "neighbours_Å": "O 1.79, O 1.89, O 2.04, O 2.40, O 2.63", "guest's_Bader_charge_e": 2.01, "cell's_moment_μB": 1.0, "guest's_Hirshfeld_moment_μB": 0.91, "highest_filled_level": {"over_the_film's_valence_edge_eV": 1.77, "share_on_the_guest": 0.81}, "lowest_empty_level": {"over_the_film's_valence_edge_eV": 3.17, "share_on_the_guest": 0.76}, "film's_strain_energy_eV": 7.17, "atoms_within_3.6_Å_of_the_guest_xyz": "O -0.41 -1.35 -1.12; O 0.98 1.31 -0.94; O 1.76 -0.73 0.71; O -1.45 -0.88 1.70; O -2.52 0.52 -0.54; O 0.72 2.53 1.60; P 2.98 -0.94 -0.16; Si -0.66 -2.93 -0.98; Si -1.79 0.48 2.60; P 2.21 1.31 -1.93; O -2.24 1.72 1.67; O -1.53 2.89 -0.57; Si -2.65 2.01 0.13; O 1.68 0.23 -3.01; O 3.27 0.24 -1.11; O -0.42 0.94 3.31; O -1.50 -3.18 0.40"}, "highest_top": {"distance_from_the_lowest_site_Å": 8.2, "film's_bonds_changed_since_then": {"broken": {"Si–O": 1, "P–O": 2}, "made": {"Si–O": 1, "P–O": 2}}, "neighbours_Å": "O 1.61, O 2.16, O 2.19", "guest's_Bader_charge_e": 1.72, "cell's_moment_μB": 1.0, "guest's_Hirshfeld_moment_μB": 0.97, "highest_filled_level": {"over_the_film's_valence_edge_eV": 1.89, "share_on_the_guest": 0.86}, "lowest_empty_level": {"over_the_film's_valence_edge_eV": 3.75, "share_on_the_guest": 0.82}, "film's_strain_energy_eV": 6.95, "atoms_within_3.6_Å_of_the_guest_xyz": "O -1.13 1.14 0.12; O 1.30 0.41 -1.68; O -0.90 -1.91 0.56; O 2.50 -1.44 -0.27; O 0.01 -0.93 2.80; Si 2.79 -0.08 -1.11; Si -1.32 -1.67 2.17; O -0.83 0.96 -2.98; Si -0.81 -3.13 -0.61; O 0.73 -3.09 -1.08; Si 0.74 1.32 -2.99; O 3.19 1.09 -0.08; O -2.60 -0.72 2.17"}, "hops": [{"top_eV": 1.08, "neighbours_at_the_top_Å": "O 1.79, O 1.90, O 2.05, O 2.39, O 2.47", "next_site_eV": 0.05, "neighbours_there_Å": "O 1.80, O 1.89, O 2.02, O 2.52, O 2.52", "guest_moves_Å": 0.1, "film's_largest_move_Å": 2.5}, {"top_eV": 1.75, "neighbours_at_the_top_Å": "O 1.76, O 1.89, O 2.14, O 2.47, O 2.48", "next_site_eV": 0.84, "neighbours_there_Å": "O 1.78, O 1.91, O 2.21, O 2.22, O 2.41, O 2.65", "guest_moves_Å": 1.9, "film's_largest_move_Å": 1.9, "lesser_sites_passed": 1}, {"top_eV": 2.8, "neighbours_at_the_top_Å": "O 1.75, O 1.98, O 1.99, O 2.11", "next_site_eV": 1.49, "neighbours_there_Å": "O 1.63, O 2.04, O 2.23, O 2.28", "guest_moves_Å": 5.2, "film's_largest_move_Å": 7.0, "lesser_sites_passed": 4}, {"top_eV": 2.83, "neighbours_at_the_top_Å": "O 1.61, O 2.16, O 2.19", "next_site_eV": 2.29, "neighbours_there_Å": "O 1.62, O 2.24, O 2.26, O 2.35, O 2.39", "guest_moves_Å": 4.1, "film's_largest_move_Å": 2.1, "lesser_sites_passed": 2}, {"top_eV": 2.78, "neighbours_at_the_top_Å": "O 1.61, O 2.27, O 2.31, O 2.54", "next_site_eV": 1.89, "neighbours_there_Å": "O 1.63, O 2.21, O 2.25, O 2.33, O 2.34, O 2.52", "guest_moves_Å": 1.8, "film's_largest_move_Å": 0.8}, {"top_eV": 2.65, "neighbours_at_the_top_Å": "O 1.64, O 2.19, O 2.20, O 2.25, O 2.28, O 2.85", "next_site_eV": 2.51, "neighbours_there_Å": "O 1.65, O 2.14, O 2.17, O 2.23, O 2.42, O 2.42", "guest_moves_Å": 1.4, "film's_largest_move_Å": 0.9, "lesser_sites_passed": 1}], "film's_bonds_changed_at_the_end": {"broken": {"Si–O": 1, "P–O": 2}, "made": {"Si–O": 1, "P–O": 2}}, "lasting_change_in_the_film_eV": 5.14}}, "cell 2": {"search": "9 paths that a learned potential proposed, 391 pulls (29 of them drawing together atoms of the film that had lost a bond) and 13 bands met 227 sites and 55 converged saddles, in 17,083 force calls, of which the last 4,093 gained little or nothing.", "barrier_eV": {"r²SCAN": 1.89, "r²SCAN+rVV10": 1.88, "PBEsol": 1.74, "HSE06": 2.02, "DD-PBE0": 2.11}, "r²SCAN": {"lowest_site": {"film's_bonds_changed": {"broken": {"P–O": 1}}, "neighbours_Å": "O 1.82, O 1.88, O 2.19, O 2.25, O 2.41, O 2.69", "guest's_Bader_charge_e": 1.98, "cell's_moment_μB": 1.0, "guest's_Hirshfeld_moment_μB": 0.91, "highest_filled_level": {"over_the_film's_valence_edge_eV": 1.58, "share_on_the_guest": 0.82}, "lowest_empty_level": {"over_the_film's_valence_edge_eV": 3.08, "share_on_the_guest": 0.81}, "film's_strain_energy_eV": 7.61, "atoms_within_3.6_Å_of_the_guest_xyz": "O 0.50 -1.06 1.40; O -1.76 0.64 0.13; O -1.37 -1.63 -0.50; O 1.29 1.67 0.77; O 1.32 0.29 -2.00; O 0.98 -2.12 -1.34; P -2.74 -0.60 -0.17; Si 0.78 -0.51 2.87; Si -0.59 -2.47 -1.68; Si 2.09 -1.19 -2.06; O 0.11 0.99 3.02; Si 0.73 2.25 2.25; Si 1.37 1.86 -2.60; O -3.08 -1.11 1.32; Si 2.54 2.53 0.04; O -0.17 2.34 -2.73"}, "highest_top": {"distance_from_the_lowest_site_Å": 7.1, "film's_bonds_changed_since_then": {"broken": {"Si–O": 1}, "made": {"Si–O": 1}}, "neighbours_Å": "O 1.63, O 2.11, O 2.17, O 2.23, O 2.50", "guest's_Bader_charge_e": 1.73, "cell's_moment_μB": 1.0, "guest's_Hirshfeld_moment_μB": 0.94, "highest_filled_level": {"over_the_film's_valence_edge_eV": 2.54, "share_on_the_guest": 0.82}, "lowest_empty_level": {"over_the_film's_valence_edge_eV": 4.55, "share_on_the_guest": 0.78}, "film's_strain_energy_eV": 7.87, "atoms_within_3.6_Å_of_the_guest_xyz": "O -0.28 0.77 1.41; O 0.26 -1.93 0.82; O -1.61 1.32 -0.62; O -1.29 -0.76 -1.65; O 2.12 -0.25 1.31; Si 1.27 -1.41 2.07; P -2.22 0.40 -1.75; Si 0.04 -3.34 -0.06; Si -1.79 2.83 0.06; O 0.43 -0.91 3.34; O 0.95 -3.15 -1.40; P 3.52 0.25 0.61"}, "hops": [{"top_eV": 1.05, "neighbours_at_the_top_Å": "O 1.67, O 2.17, O 2.20, O 2.29, O 2.48", "next_site_eV": 0.68, "neighbours_there_Å": "O 1.62, O 2.20, O 2.23, O 2.27, O 2.53, O 2.66", "guest_moves_Å": 4.0, "film's_largest_move_Å": 3.0, "lesser_sites_passed": 5}, {"top_eV": 1.72, "neighbours_at_the_top_Å": "O 1.61, O 2.23, O 2.37, O 2.50", "next_site_eV": 0.89, "neighbours_there_Å": "O 1.62, O 2.21, O 2.33, O 2.34, O 2.37", "guest_moves_Å": 3.9, "film's_largest_move_Å": 1.5, "lesser_sites_passed": 3}, {"top_eV": 1.36, "neighbours_at_the_top_Å": "O 1.61, O 2.15, O 2.51, O 2.70", "next_site_eV": 0.62, "neighbours_there_Å": "O 1.62, O 2.13, O 2.16, O 2.37, O 2.59", "guest_moves_Å": 2.0, "film's_largest_move_Å": 1.8}, {"top_eV": 1.89, "neighbours_at_the_top_Å": "O 1.63, O 2.11, O 2.17, O 2.23, O 2.50", "next_site_eV": 0.62, "neighbours_there_Å": "O 1.64, O 2.12, O 2.30, O 2.38, O 2.47, O 2.81", "guest_moves_Å": 4.2, "film's_largest_move_Å": 5.8, "lesser_sites_passed": 4}, {"top_eV": 1.27, "top_is": "the highest point of a pull or a band, as no saddle converged", "neighbours_at_the_top_Å": "O 1.64, O 2.17, O 2.26, O 2.29, O 2.55", "next_site_eV": 0.66, "neighbours_there_Å": "O 1.64, O 2.16, O 2.20, O 2.24, O 2.35", "guest_moves_Å": 1.0, "film's_largest_move_Å": 0.7}, {"top_eV": 1.76, "neighbours_at_the_top_Å": "O 1.61, O 2.18, O 2.22, O 2.54", "next_site_eV": 0.91, "neighbours_there_Å": "O 1.62, O 2.23, O 2.28, P 2.68", "guest_moves_Å": 4.2, "film's_largest_move_Å": 3.1, "lesser_sites_passed": 2}], "film's_bonds_changed_at_the_end": {"broken": {"Si–O": 1}, "made": {"Si–O": 1}}, "lasting_change_in_the_film_eV": 0.0}}, "cell 3": {"search": "8 paths that a learned potential proposed, 566 pulls (95 of them drawing together atoms of the film that had lost a bond) and 19 bands met 351 sites and 54 converged saddles, in 26,006 force calls, of which the last 4,211 gained little or nothing.", "barrier_eV": {"r²SCAN": 2.75, "r²SCAN+rVV10": 2.74, "PBEsol": 2.54, "HSE06": 2.9, "DD-PBE0": 3.19}, "r²SCAN": {"lowest_site": {"film's_bonds_changed": {"broken": {"Si–O": 2, "P–O": 1}, "made": {"Si–O": 2}}, "neighbours_Å": "O 1.82, O 1.91, O 2.00, O 2.21, O 2.36", "guest's_Bader_charge_e": 2.02, "cell's_moment_μB": 1.0, "guest's_Hirshfeld_moment_μB": 0.91, "highest_filled_level": {"over_the_film's_valence_edge_eV": 2.14, "share_on_the_guest": 0.82}, "lowest_empty_level": {"over_the_film's_valence_edge_eV": 3.58, "share_on_the_guest": 0.78}, "film's_strain_energy_eV": 8.32, "atoms_within_3.6_Å_of_the_guest_xyz": "O 0.46 -0.35 -1.73; O -0.07 -1.88 0.34; O -0.68 1.55 1.06; O 1.91 0.43 1.02; O -2.26 -0.67 -0.08; Si -1.63 -2.20 0.35; O 0.48 -0.75 2.78; Si 0.76 -1.78 -2.43; Si 2.03 -0.57 2.34; P -0.68 3.01 1.44; O 2.28 2.52 -0.52; Si 3.00 1.66 0.65"}, "highest_top": {"distance_from_the_lowest_site_Å": 5.4, "film's_bonds_changed_since_then": {"broken": {"Si–O": 1}, "made": {"Si–O": 1}}, "neighbours_Å": "O 1.63, O 2.12, O 2.18, O 2.21", "guest's_Bader_charge_e": 1.77, "cell's_moment_μB": 1.0, "guest's_Hirshfeld_moment_μB": 0.93, "highest_filled_level": {"over_the_film's_valence_edge_eV": 2.81, "share_on_the_guest": 0.83}, "lowest_empty_level": {"over_the_film's_valence_edge_eV": 4.89, "share_on_the_guest": 0.42}, "film's_strain_energy_eV": 7.8, "atoms_within_3.6_Å_of_the_guest_xyz": "O 0.22 1.53 -0.52; O 1.34 -0.68 -1.50; O 2.05 -0.05 0.72; O -1.30 0.42 1.74; P 2.56 -0.06 -0.67; O -2.37 1.63 -0.41; O -1.88 -0.07 -2.25; O -0.66 -2.76 -0.96; Si -2.66 1.06 1.07; Si -0.40 0.16 3.10; O 0.24 -1.31 2.92; Si -2.24 1.52 -2.03; O 3.03 1.26 -1.29; Si 1.29 -1.62 -2.87; O 0.61 1.39 3.20"}, "hops": [{"top_eV": 2.14, "top_is": "the highest point of a pull or a band, as no saddle converged", "neighbours_at_the_top_Å": "O 1.75, O 1.90, O 2.15, O 2.37, O 2.41", "next_site_eV": 0.04, "neighbours_there_Å": "O 1.82, O 1.92, O 2.01, O 2.19, O 2.33", "guest_moves_Å": 0.0, "film's_largest_move_Å": 1.0}, {"top_eV": 2.12, "neighbours_at_the_top_Å": "O 1.66, O 2.04, O 2.28, O 2.35, O 2.37, O 2.49", "next_site_eV": 1.31, "neighbours_there_Å": "O 1.63, O 2.06, O 2.20, O 2.37, O 2.42", "guest_moves_Å": 0.5, "film's_largest_move_Å": 3.7, "lesser_sites_passed": 1}, {"top_eV": 2.61, "neighbours_at_the_top_Å": "O 1.62, O 2.10, O 2.27, O 2.67", "next_site_eV": 1.54, "neighbours_there_Å": "O 1.72, O 2.12, O 2.17, O 2.23, O 2.24, O 2.65", "guest_moves_Å": 4.1, "film's_largest_move_Å": 2.9, "lesser_sites_passed": 2}, {"top_eV": 2.75, "neighbours_at_the_top_Å": "O 1.63, O 2.12, O 2.18, O 2.21", "next_site_eV": 0.35, "neighbours_there_Å": "O 1.80, O 2.04, O 2.06, O 2.16, O 2.32", "guest_moves_Å": 4.5, "film's_largest_move_Å": 6.5, "lesser_sites_passed": 7}, {"top_eV": 0.96, "top_is": "the highest point of a pull or a band, as no saddle converged", "neighbours_at_the_top_Å": "O 1.81, O 1.96, O 1.98, O 2.39", "next_site_eV": 0.14, "neighbours_there_Å": "O 1.79, O 2.02, O 2.09, O 2.31, O 2.34, O 2.84", "guest_moves_Å": 1.0, "film's_largest_move_Å": 1.5, "lesser_sites_passed": 1}, {"top_eV": 2.72, "neighbours_at_the_top_Å": "O 1.73, O 2.14, O 2.17, O 2.19, O 2.68", "next_site_eV": 1.94, "neighbours_there_Å": "O 1.80, O 1.83, O 2.16, O 2.21, O 2.46", "guest_moves_Å": 2.6, "film's_largest_move_Å": 1.5, "lesser_sites_passed": 3}], "film's_bonds_changed_at_the_end": {"broken": {"Si–O": 2, "P–O": 1}, "made": {"Si–O": 2}}, "lasting_change_in_the_film_eV": -4.92}}}, "doubts": ["Some of these results are doubtful; see the notes after them."], "notes_on_the_results": {"doubts": ["In cell 1 the guest leaves the film damaged, so a lower way probably exists, which may be a collective one.", "In cell 2 the guest leaves the film damaged, so a lower way probably exists, which may be a collective one.", "In cell 3 the guest leaves the film damaged, so a lower way probably exists, which may be a collective one."]}, "run_times": ["further relaxations at one charge, in r²SCAN at the searches' cutoff, in our DFT code, 3 runs (111 atoms): 138 to 184 s each on one H100.", "a stretch of the search for hops, in r²SCAN at the searches' cutoff, in our DFT code, 8 runs (111 atoms): 389 to 4,228 s each on one H100.", "searches for saddles and their ends with a learned potential, and not DFT, 6 runs (111 atoms): 621 to 905 s each on one shared H100.", "saddles from proposed paths, in r²SCAN at the searches' cutoff, in our DFT code, 3 runs (111 atoms): 532 to 664 s each on one H100.", "single points in r²SCAN, with the search for lower states, in our DFT code, 12 runs (110 to 111 atoms): 54 to 1,272 s each on 8 vCPUs (AMD EPYC 9755).", "single points in r²SCAN, then r²SCAN+rVV10, then PBEsol, with the search for lower states, in our DFT code, 9 runs (111 atoms): 200 to 363 s each on 8 vCPUs (AMD EPYC 9755).", "single points in HSE06, then DD-PBE0, with the search for lower states, in our DFT code, 9 runs (111 atoms): 28 to 53 s each on one H100.", "relaxations of the film with the guest taken out, in r²SCAN at the searches' cutoff, in our DFT code, 3 runs (110 atoms): 354 to 584 s each on 4 vCPUs (AMD EPYC 9755).", "bands that could complete a lower chain, in r²SCAN at the searches' cutoff, in our DFT code (111 atoms): 50 s on one H100."]}